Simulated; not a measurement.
{"formula": "Sc2Pt9Zn", "space_group": "P4/mmm", "property": "Bader charges", "method": {"name": "r²SCAN, with Bader's analysis of the density", "program": "our DFT code", "known_error": "In our tests on over 100 crystals, our DFT code's and VASP's mean charges of an element differed by 0.01 e in the median, and by about 0.3 e at most, in perchlorates, where our DFT code's match a calculation with all the electrons."}, "notes": ["Sites are numbered by element in the order of the structure's list, and are given only where an element's atoms differ by 0.05 e or more.", "A Bader charge is not an oxidation state: in a salt it's usually smaller, and in an alloy it also counts how the atoms share the space.", "Our own script averages the atoms' charges, and gives any maximum of the density on a bond between two like atoms of a non-metal or metalloid to those atoms.", "Electrons between the atoms, as in an electride, count as an atom's unless the density has a maximum there.", "The values leave out spin–orbit coupling."], "structure": {"cell": {"a": 3.96, "c": 11.803}, "sites": [["Sc", "2g", 0, 0, 0.3293], ["Pt", "1c", 0.5, 0.5, 0], ["Pt", "2e", 0, 0.5, 0.5], ["Pt", "2h", 0.5, 0.5, 0.3311], ["Pt", "4i", 0, 0.5, 0.1619], ["Zn", "1a", 0, 0, 0]], "relaxed_in": "r²SCAN", "starting_structure": "a calculated one from the Alexandria database"}, "values": {"mean_charges_e": {"Sc": 1.72, "Pt": -0.47, "Zn": 0.78}, "charges_of_unlike_sites_e": {"Pt1": -0.27, "Pt2": -0.56, "Pt3": -0.56, "Pt4": -0.43}, "mean_basin_volumes_Å3": {"Sc": 9.0, "Pt": 17.5, "Zn": 9.9}}, "ground_state": {"method": "r²SCAN", "program": "our DFT code", "energy_above_hull_meV_per_atom": 4, "magnetic_order": "none"}, "run_times": {"this_property": ["Our DFT code, r²SCAN single point with Bader charges (12 atoms, 486 k-points): 38 s on 4 vCPUs (AMD EPYC)."]}}